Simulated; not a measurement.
{"formula": "Ca2Mg3Ir2", "space_group": "C2/m", "property": "Bader charges", "method": {"name": "r²SCAN, with Bader's analysis of the density", "program": "our DFT code", "known_error": "In our tests on over 100 crystals, our DFT code's and VASP's mean charges of an element differed by 0.01 e in the median, and by about 0.3 e at most, in perchlorates, where our DFT code's match a calculation with all the electrons."}, "notes": ["Sites are numbered by element in the order of the structure's list, and are given only where an element's atoms differ by 0.05 e or more.", "A Bader charge is not an oxidation state: in a salt it's usually smaller, and in an alloy it also counts how the atoms share the space.", "Our own script averages the atoms' charges, and gives any maximum of the density on a bond between two like atoms of a non-metal or metalloid to those atoms.", "Electrons between the atoms, as in an electride, count as an atom's unless the density has a maximum there.", "The values leave out spin–orbit coupling."], "values": {"mean_charges_e": {"Ca": 1.31, "Mg": 1.29, "Ir": -3.25}, "charges_of_unlike_sites_e": {"Mg1": 1.44, "Mg2": 1.22}, "mean_basin_volumes_Å3": {"Ca": 14.9, "Mg": 9.9, "Ir": 45.6}}, "structure": {"cell": {"a": 10.354, "b": 4.257, "c": 7.482, "beta": 113.86}, "sites": [["Ca", "4i", 0.3543, 0, 0.2056], ["Mg", "2a", 0, 0, 0], ["Mg", "4i", 0.1461, 0, 0.4336], ["Ir", "4i", 0.3593, 0, 0.7981]], "relaxed_in": "r²SCAN", "starting_structure": "a calculated one from the Alexandria database"}, "ground_state": {"method": "r²SCAN", "program": "our DFT code", "energy_above_hull_meV_per_atom": 34, "magnetic_order": "none"}, "run_times": {"this_property": ["Our DFT code, r²SCAN single point with Bader charges (7 atoms, 576 k-points): 25 s on 4 vCPUs (AMD EPYC)."]}}